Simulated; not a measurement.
{"formula": "Ni2SbTe2", "space_group": "P6_3/mmc", "property": "barrier to an atom's migration", "of": {"atom": "Ni", "mechanism": "interstitial", "path": "the easiest that leads in all three directions"}, "method": {"name": "r²SCAN+rVV10 in a supercell, on paths from nudged elastic bands in the learned potential PET-MAD", "program": "The DFT code, with UPET 0.3.1 and ASE 3.30 for the paths", "known_error": ""}, "notes": ["The barrier is the least energy, above the lowest form of one isolated interstitial, at which the hops that were found join into one network in three directions. The energy to make the interstitial, its binding to other defects, and zero-point motion are left out.", "The supercell has 90 atoms and repeats every 11.7 Å, with the crystal's lattice held. The interstitial is neutral, since the crystal is a metal.", "The potential's own figures, the hops' lengths and the size corrections come from structures that the learned potential PET-MAD relaxed and DFT didn't. The potential was trained on r²SCAN.", "Each energy has its own size correction, for the strain between the defect and its periodic copies, which the potential finds in a cell of 270 atoms.", "The search follows a limited number of forms and hops, and can miss a lower path.", "Fixed settings of the search for hops, unless a run says otherwise: BFGS relaxes the defect's forms to 0.015 eV/Å or for 150 steps, whichever comes first. Each hop is first relaxed halfway along, in up to 5 of the roomiest ways past the atoms in between. Only hops that may bear on a barrier, and a few more, get a band, by one of those ways. Another way gets one only if its middle lies below that band's top, so a lower way can be missed. A band starts with 5 to 9 images between its ends, and has springs of 1 eV/Å² and the improved tangent. FIRE moves it to 0.3 eV/Å or for 25 steps, and then, with its top image climbing and looser limits for the others, to 0.04 eV/Å or for 80 steps. A band that passes a resting place is split there. A top image that hasn't settled is then moved on its own, by BFGS. A hop is given up if its ends relax to other places, if over 0.12 eV/Å is left on its top image, or if an atom jumps over 2.2 Å between images. In a larger cell BFGS relaxes each form and saddle to 0.01 eV/Å or for 110 steps, with a saddle kept from moving along its unstable mode, or along its band if none is found. It counts as lost there if its fastest atom's distance to one of its 4 nearest neighbours changes by over 0.3 Å. Any band still running 120 minutes into the search is stopped, and so is any relaxation at 180 minutes.", "Fixed settings of the denser bands in PET-MAD: up to 12 hops that still have no saddle, and may decide the easiest path or the barrier that was asked for, get such bands from two starts, and keep the lower. Those have 7 to 35 images between their ends, whatever number the run has set, and springs of 5 eV/Å². FIRE moves them whole for up to 250 steps, and only then do their top images climb, by BFGS. They are given up 220 minutes into the search, and in this potential the search's other two limits on time are 180 minutes longer than usual.", "Fixed settings of DFT's correction of a hop: it takes up to 10 quasi-Newton steps, which start from the potential's force constants and move no atom over 0.2 Å. They end once the next is predicted to change the energy by under 0.02 eV, or 0.06 after the last that is allowed, and that change is added. A saddle whose first forces reach 0.15 eV/Å (rms) is also tested by a step off it, if any step is left.", "The values leave out spin–orbit coupling."], "structure": {"cell": {"a": 3.889, "c": 15.902}, "sites": [["Ni", "4e", 0, 0, 0.1675], ["Sb", "2c", "1/3", "2/3", 0.25], ["Te", "4f", "1/3", "2/3", 0.5914]], "relaxed_in": "r²SCAN+rVV10", "starting_structure": "a measured one from the Crystallography Open Database"}, "values": {"barrier_in_all_three_directions_eV": 1.91, "hops_calculated_in_DFT": [{"between": "form A and form C", "atoms_move_in_step": false, "atoms_move_by_Å": [2.66, 2.6], "saddle_above_the_lowest_form_eV": 1.91}], "neighbours_of_the_atom_that_moves_fastest_at_the_saddle": {"at_the_limiting_saddle": "1 Te at 2.32 Å and 2 Sb at 2.37 Å", "nearest_other_atom_there": "Ni at 2.57 Å", "nearest_Te_there_had_they_not_moved": "1.82 Å", "nearest_Te_when_it_is_on_its_lattice_site": "3 at 2.55 Å"}, "size_correction_in_the_barrier_eV": -0.02, "by_the_learned_potential_alone": {"barrier_in_all_three_directions_eV": 1.86, "energies_along_the_limiting_hop_without_size_correction_eV": [0.0, 0.4, 1.38, 1.88, 1.46, 1.12, 1.29, 1.64, 1.83, 1.06, 0.46]}}, "ground_state": {"method": "r²SCAN+rVV10", "program": "dft", "energy_above_hull_meV_per_atom": 0, "magnetic_order": "none"}, "notes_on_the_results": {"notes": ["As the potential relaxes it, without DFT, the interstitial can rest in several forms. Form A is at (0.00, 0.00, 0.00), with 6 Te at 2.66 Å and 2 Ni at 2.67 Å. Form B, which is 0.31 eV higher, is at (0.33, 0.67, 0.08), with 4 Te at 2.42 to 2.65 Å, 1 Sb at 2.67 Å and 3 Ni at 2.61 Å. Form C, which is 0.44 eV higher, is at (0.67, 0.33, 0.25), with 3 Sb at 2.42 Å, 2 Te at 2.59 Å and 6 Ni at 2.61 Å.", "For the interstitial, DFT's energy is that of a structure which the potential relaxed and DFT didn't, since DFT's forces on it were already small.", "In the potential, and before any correction for the cell's size, the limiting hop has a resting place on the way, 0.75 eV below the saddle.", "On the potential's interstitial and saddle, r²SCAN+rVV10 found forces of 0.05 eV/Å (rms). Relaxing the saddle in r²SCAN+rVV10 moved atoms by up to 0.06 Å. That took 1 step for the saddle.", "Of 13 candidate hops, the potential has a finished band for 10. The search dropped 3 of the 13 beforehand, for lying over about 5 eV halfway or for sliding to another resting place. With no correction for the cell's size, it has the limiting hop's top at 1.88 eV. The lowest hops that this calculation left to the potential are one from form A to form B, of 2.58 Å, with its top at 1.11 eV; one from form B to form B, in which 2 atoms move, but not in step, by 2.64 and 2.64 Å, at 1.65 eV; one from form B to form C, in which 2 atoms move together, by 2.64 and 2.60 Å, at 2.20 eV.", "The easiest path, which crosses the crystal in the ab plane, takes 1.11 eV, by a calculation that rests partly on structures which only the potential relaxed.", "In the supercell the potential has 1.11 eV for the saddle that limits its own easiest path, and on the same structures, with no atom moved, a second potential, PET-OMat, has 1.03 eV."]}, "run_times": {"this_property": ["The learned potential PET-MAD, relaxations and nudged elastic bands for an interstitial's hops, then single points of the smaller cell in PET-OMat (91 atoms, at least 10 paths, minima and saddles relaxed again with 271 atoms): 2.0 h on 16 vCPUs (AMD EPYC).", "The learned potential PET-MAD, finite-difference Hessian to precondition DFT's steps, 2 runs (91 atoms): 91 s to 2.0 min each on 4 vCPUs (AMD EPYC).", "r²SCAN+rVV10 single point, 3 runs (91 atoms, 48 k-points): 68 s to 7.8 min each on 16 vCPUs, summing to 17 min.", "Together these used 37 vCPU-hours."]}}